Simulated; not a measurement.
{"formula": "LuRuB4", "space_group": "Pbam", "property": "orbital make-up of the electronic states", "method": {"name": "r²SCAN, with Löwdin's projections of the states", "program": "our DFT code", "known_error": "In our tests on 61 crystals, our DFT code and VASP agreed within 0.05 eV on a centre and 1 point on a share nine times in ten, but another choice of orbitals often changes a share by 10 to 60% of itself, and typically moves a centre by 0.1 eV, or by 0.3 for an early metal's d and 0.7 for a metal's p."}, "notes": ["Our DFT code projects the states on free atoms' orbitals, made orthogonal by Löwdin's method, and our own script averages over energy, so counts and shares are approximate.", "A shell's centre is the mean energy of the middle 80% of its filled states, over all its element's atoms, and its marks are the means around their 10% and 90% points. Its count includes its share of the bonds, so a formally empty shell has one too.", "Energies are from the Fermi level, and states are counted down to −12 eV, or −17 for Lu 5d and B 2p. A shell may have gaps between its marks, so its centre is a mean and needn't be a level. Weight in a distant band can pull a mark far out, and the centre too.", "Densities of states are of both spins, and are converged to about 5%, except beside narrow peaks and in dips. Those at the Fermi level are averaged over about 0.1 eV, so beside a steep edge they take in its tail.", "The rest of the states lies in shells that aren't named, such as most elements' outer s, or in no orbital, as between the atoms. Most metals' empty p shells aren't projected on, so their neighbours' counts and shares take in part of that weight.", "The d shell of Lu is wide enough to take in part of the neighbours' states, so its weight in the filled states and at the Fermi level can be too high.", "r²SCAN puts Lu's filled 4f levels too high, so their centre is too shallow.", "These states are calculated without spin–orbit coupling, which would split Lu 4f."], "structure": {"cell": {"a": 5.894, "b": 11.392, "c": 3.5}, "sites": [["Lu", "4g", 0.1292, 0.1499, 0], ["Ru", "4g", 0.1412, 0.4069, 0], ["B", "4h", 0.0234, 0.6928, 0.5], ["B", "4h", 0.1131, 0.5475, 0.5], ["B", "4h", 0.1349, 0.9703, 0.5], ["B", "4h", 0.2085, 0.814, 0.5]], "relaxed_in": "r²SCAN", "starting_structure": "a calculated one from the Materials Project"}, "values": {"filled_shells": {"Lu 5d": {"electrons_per_atom": 2.1, "centre_eV": -4.65, "lower_mark_eV": -10.6, "upper_mark_eV": -1.4}, "Lu 4f": {"electrons_per_atom": 14.0, "centre_eV": -4.67, "lower_mark_eV": -4.8, "upper_mark_eV": -4.5}, "Ru 4d": {"electrons_per_atom": 7.0, "centre_eV": -3.5, "lower_mark_eV": -7.2, "upper_mark_eV": -1.0}, "B 2p": {"electrons_per_atom": 2.5, "centre_eV": -5.06, "lower_mark_eV": -9.9, "upper_mark_eV": -1.9}}, "states_at_the_fermi_level_per_eV_per_atom": 0.14, "mean_states_per_eV_per_atom_in_ranges_from_the_fermi_level": {"−1.5 to 0 eV": 0.22, "−0.3 to 0 eV": 0.12, "0 to 0.3 eV": 0.22, "0 to 1.5 eV": 0.22}, "shares_at_the_fermi_level_percent": {"Ru 4d": 47, "B 2p": 35, "Lu 5d": 13, "Lu 4f": 1, "the rest": 3}, "states_at_the_fermi_level_per_eV_per_atom_of_its_element": {"Lu 5d": 0.11, "Lu 4f": 0.004, "Ru 4d": 0.4, "B 2p": 0.074}}, "ground_state": {"method": "r²SCAN", "program": "our DFT code", "energy_above_hull_meV_per_atom": 0, "magnetic_order": "none"}, "notes_on_the_results": {"notes": ["Within 1.5 eV of the Fermi level the density of states, per eV and atom and averaged over about 0.1 eV, is highest (0.34) at −0.85 eV. It stays above half of that from −1.28 to −0.43 eV. Within 1.5 eV of the Fermi level it is lowest (0.12) at −0.15 eV."]}, "run_times": {"this_property": ["Our DFT code, r²SCAN single point with density of states (24 atoms, 180 k-points, 1,254-point k-mesh for the density of states): 60 s on 16 vCPUs (AMD EPYC)."]}}